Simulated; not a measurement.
{"formula": "Sr6RhAu2", "space_group": "P2_1/c", "property": "Bader charges", "method": {"name": "r²SCAN, with Bader's analysis of the density", "program": "our DFT code", "known_error": "In our tests on over 100 crystals, our DFT code's and VASP's mean charges of an element differed by 0.01 e in the median, and by about 0.3 e at most, in perchlorates, where our DFT code's match a calculation with all the electrons."}, "notes": ["Sites are numbered by element in the order of the structure's list, and are given only where an element's atoms differ by 0.05 e or more.", "A Bader charge is not an oxidation state: in a salt it's usually smaller, and in an alloy it also counts how the atoms share the space.", "Our own script averages the atoms' charges, and gives any maximum of the density on a bond between two like atoms of a non-metal or metalloid to those atoms.", "Electrons between the atoms, as in an electride, count as an atom's unless the density has a maximum there.", "The values leave out spin–orbit coupling."], "values": {"mean_charges_e": {"Sr": 1.05, "Rh": -2.32, "Au": -1.99}, "charges_of_unlike_sites_e": {"Sr1": 1.05, "Sr2": 1.09, "Sr3": 1.02}, "mean_basin_volumes_Å3": {"Sr": 29.6, "Rh": 46.7, "Au": 54.5}}, "structure": {"cell": {"a": 7.445, "b": 8.189, "c": 13.018, "beta": 122.86}, "sites": [["Sr", "4e", 0.0897, 0.0474, 0.2437], ["Sr", "4e", 0.2357, 0.6888, 0.0719], ["Sr", "4e", 0.3871, 0.1701, 0.0656], ["Rh", "2a", 0, 0, 0], ["Au", "4e", 0.3032, 0.1143, 0.753]], "relaxed_in": "r²SCAN", "starting_structure": "a calculated one from the Alexandria database"}, "ground_state": {"method": "r²SCAN", "program": "our DFT code", "energy_above_hull_meV_per_atom": 10, "magnetic_order": "none"}, "run_times": {"this_property": ["Our DFT code, r²SCAN single point with Bader charges (18 atoms, 140 k-points): 26 s on 16 vCPUs (Intel Xeon)."]}}